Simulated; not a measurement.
{"formula": "Sc6InAl", "space_group": "P4/mmm", "property": "Bader charges", "method": {"name": "r²SCAN, with Bader's analysis of the density", "program": "our DFT code", "known_error": "In our tests on over 100 crystals, our DFT code's and VASP's mean charges of an element differed by 0.01 e in the median, and by about 0.3 e at most, in perchlorates, where our DFT code's match a calculation with all the electrons."}, "notes": ["A Bader charge is not an oxidation state: in a salt it's usually smaller, and in an alloy it also counts how the atoms share the space.", "Our own script averages the atoms' charges, and gives any maximum of the density on a bond between two like atoms of a non-metal or metalloid to those atoms.", "Electrons between the atoms, as in an electride, count as an atom's unless the density has a maximum there.", "The remaining notes are on the crystal's structure and ground state.", "r²SCAN can give a metal moments that are too large, or that the real one lacks, and can choose the wrong order."], "caution": "Some of these results are doubtful; see the notes after them.", "values": {"mean_charges_e": {"Sc": null, "In": -2.4, "Al": -2.4}, "mean_basin_volumes_Å3": {"Sc": 16.3, "In": 39.9, "Al": 37.3}, "electrons_outside_the_atoms_per_formula_unit": null}, "structure": {"cell": {"a": 4.484, "c": 8.966}, "sites": [["Sc", "1a", 0, 0, 0], ["Sc", "1b", 0, 0, 0.5], ["Sc", "4i", 0, 0.5, 0.255], ["In", "1c", 0.5, 0.5, 0], ["Al", "1d", 0.5, 0.5, 0.5]], "relaxed_in": "r²SCAN", "starting_structure": "a calculated one from the Alexandria database"}, "ground_state": {"method": "r²SCAN", "program": "our DFT code", "energy_above_hull_meV_per_atom": 27, "magnetic_order": "ferromagnetic"}, "notes_on_the_results": {"notes": ["The density has maxima away from the nuclei, whose 0.73 electrons per formula unit belong to no atom.", "Some are so faint that a small change of the density could remove them. Sc has +0.92 e with them and about +0.80 without, so its charge is not settled.", "The basins leave out 3% of the cell, where the density is under 0.001 electrons per bohr³ or belongs to no atom."]}, "run_times": {"this_property": ["Our DFT code, r²SCAN single point with Bader charges (8 atoms, 512 k-points, spin-polarised): 80 s on 4 vCPUs (AMD EPYC)."]}}